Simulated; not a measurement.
{"formula": "CaHfO3", "space_group": "Cmcm", "property": "band gap", "method": {"name": "HSE06, without phonons or spin–orbit coupling, but for the values that name the coupling", "program": "dft", "known_error": "In our tests on crystals other than halides to which it gave 4 to 6 eV, HSE06 missed 14 measured band gaps by 0.4 eV on average, nearly always too narrow, and 28 edges of absorption by as much, either way."}, "notes": ["The change that spin–orbit coupling makes to the gap is from HSE06 made self-consistent with it."], "caution": "The crystal's structure or ground state is in some doubt; see the notes after the results.", "values": {"band_gap_eV": 5.66, "gap_type": "direct", "valence_top_at": "Γ", "conduction_bottom_at": "Γ", "least_direct_gap_eV": 5.66, "band_gap_with_spin_orbit_eV": 5.61, "least_direct_gap_with_spin_orbit_eV": 5.61}, "structure": {"cell": {"a": 7.967, "b": 8.032, "c": 8.041}, "sites": [["Ca", "4c", 0, 0.0071, 0.25], ["Ca", "4c", 0, 0.4819, 0.25], ["Hf", "8d", 0.25, 0.25, 0], ["O", "8e", 0.1864, 0, 0], ["O", "8f", 0, 0.3088, 0.5521], ["O", "8g", 0.1904, 0.2582, 0.25]], "relaxed_in": "r²SCAN", "starting_structure": "a calculated one from the Alexandria database"}, "ground_state": {"method": "r²SCAN", "program": "dft", "energy_above_hull_meV_per_atom": 32, "band_gap_eV": 4.57, "band_gap_with_spin_orbit_eV": 4.52, "magnetic_order": "none"}, "notes_on_the_results": {"notes": ["The remaining notes are on the crystal's structure and ground state.", "The crystal lies 32 meV per atom above another structure of this formula, one from the Materials Project in space group Pnma."]}, "run_times": {"this_property": ["HSE06 single point, 2 runs (20 atoms): 12 s (16 k-points) and 22 s (32 k-points) on 16 vCPUs (AMD EPYC).", "HSE06+SOC single point (20 atoms, 16 k-points): 88 s on 16 vCPUs (AMD EPYC).", "Together these used 33 vCPU-minutes."]}}